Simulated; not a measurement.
{"formula": "RbLiNp2S4", "space_group": "Cmcm", "property": "effective masses", "method": {"name": "r²SCAN without spin–orbit coupling or phonons, as the bare bands' conductivity masses, averaged over each edge's carriers at 300 K", "program": "The DFT code and BoltzTraP2 26.3.1"}, "notes": ["A carrier's mass is the harmonic mean over directions.", "The distance to the next band is the least at one k-point, among the states within 0.1 eV of the edge.", "The moments are held in their order, which a real crystal may have lost at 300 K. Another order, even of nearly the same energy, can halve or double a heavy mass.", "Values are capped at 50 mₑ. A heavier mass is only rough, and the interpolation's noise can make it far too light.", "In reality an actinide's 5f bands are much changed by spin–orbit coupling and by correlation, which are left out, so the figures for any edge that is made of them are only a rough guide.", "Coordinates of k are in the reciprocal axes of the conventional cell.", "The remaining notes are on the crystal's structure and ground state.", "A partly filled 5f shell has several states in r²SCAN, and a calculation can end in one that is up to 0.1 eV per atom above the lowest, with another gap and another ranking of the magnetic orders.", "The ground state's moments on neptunium are the spins alone, without the orbital moments that spin–orbit coupling brings. The real moments on neptunium, and their order, may be quite different, or they may vanish.", "r²SCAN puts the filled 5f levels of neptunium too high and the empty ones too low, so the real gap may be much wider than r²SCAN's.", "r²SCAN can choose the wrong magnetic order, or give one to a crystal that really has none."], "caution": "Some of these results are doubtful; see the notes after them.", "structure": {"cell": {"a": 4.156, "b": 13.938, "c": 14.189}, "sites": [["Rb", "4c", 0, 0.1061, 0.25], ["Li", "4c", 0, 0.8323, 0.25], ["Np", "8f", 0, 0.3672, 0.059], ["S", "4a", 0, 0, 0], ["S", "4c", 0, 0.4195, 0.25], ["S", "8f", 0, 0.2588, 0.6076]], "relaxed_in": "r²SCAN", "starting_structure": "a calculated one from the Alexandria database"}, "values": {"electron_mass_mₑ": 1.1, "electron_masses_by_direction_mₑ": {"along a": 0.73, "along b": 0.76, "along c": "over 50"}, "electron_density_of_states_mass_mₑ": 1.4, "effective_density_of_conduction_states_at_300_K_per_cm3": 4.3e+19, "conduction_bottom_at": "zone-boundary point k = (0, 1, 0)", "distance_to_the_next_conduction_band_of_its_spin_eV": 0.4, "hole_mass_mₑ": 3.4, "hole_masses_by_direction_mₑ": {"along a": 1.2, "along b": 23, "along c": "over 50"}, "hole_density_of_states_mass_mₑ": 4.5, "effective_density_of_valence_states_at_300_K_per_cm3": 2.4e+20, "valence_top_at": "zone-boundary point k = (0, 0, 0.5)", "distance_to_the_next_valence_band_of_its_spin_eV": 0.26}, "ground_state": {"method": "r²SCAN", "program": "dft", "energy_above_hull_meV_per_atom": 0, "magnetic_order": "antiferromagnetic", "kind_of_order_is_decided_in_this_method": false}, "notes_on_the_results": {"notes": ["Electrons, whose edge lies at the zone-boundary point k = (0, 1, 0): 0.73 mₑ along a, 0.76 along b and 59 along c, with a harmonic mean of 1.11. Their density-of-states mass, with all bands and valleys, is 1.43 mₑ. At the edge's own wavevector, the next band of its spin lies 0.45 eV higher. Among the states within 0.1 eV of the edge, that vertical distance falls to about 0.40 eV.", "Holes, whose edge lies at the zone-boundary point k = (0, 0, 0.5): 1.17 mₑ along a, 23.4 along b and 760 along c, with a harmonic mean of 3.35. Their density-of-states mass, with all bands and valleys, is 4.54 mₑ. At the edge's own wavevector, the next band of its spin lies 0.41 eV lower. Among the states within 0.1 eV of the edge, that vertical distance falls to about 0.26 eV.", "The gap of these bands, 0.43 eV, is well under HSE06's, 1.14, so their edges may be other states than the real ones, or have other shapes.", "The remaining notes are on the crystal's structure and ground state.", "Its orders lie further apart than couplings of spins could put them, mostly by their fillings of the 5f orbitals, so the order is in doubt."], "on_the_method": {"known_error": "We have no test on magnets or on bands as narrow as its holes', whose masses depend strongly on the functional, and whose real carriers often hop as small polarons."}}, "run_times": {"this_property": ["r²SCAN single point with band energies, 5 runs (16 atoms, 96 k-points, spin-polarised): from 66 s (bands at 268 k-points) to 3.2 min (bands at 320 k-points) on 16 vCPUs, summing to 9.7 min.", "BoltzTraP2, band interpolation and Boltzmann transport (16 atoms, 10 bands, 517 irreducible k-points): 7 s on 4 vCPUs (AMD EPYC).", "Together these used 2.6 vCPU-hours."]}}